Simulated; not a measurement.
{"material": "amorphous As₂₂S₆₃.₂Te₁₄.₈", "family": "chalcogenide glasses", "design": {"Ge": 0, "As": 22, "Sb": 0, "Si": 0, "Ga": 0, "chalcogens": {"S": 81, "Te": 19}}, "nominal_atomic_percent": {"As": 22, "S": 63.18, "Te": 14.82}, "method": "A learned potential (a NEP fitted to r²SCAN-D3) cooled 16 melts of about 400 atoms from 1400 K at 0.5 K/ps in LAMMPS. The melts were cooled under 0.1 GPa, which was then released. The densities and neighbours are the potential's, at 300 K, over the 16 that stayed amorphous. The mean coordination counts an atom's neighbours, which lie within 1.18 times the sum of the covalent radii. The neighbours are counted in the same way. The rest are means over small cells, which the potential quenched faster. r²SCAN-D3 in the DFT code relaxed the atoms without spin, in a cell whose volume the potential had set, and HSE06 was run on the result. A gap lies between a cell's highest filled and lowest empty levels at Γ. The gap without tail states leaves about four orbitals per hundred atoms out of each band. The formation energy is from the elements' crystals, with no correction. The quench is many orders of magnitude faster than any real melt's, and the glass has no hydrogen or pores, so a deposited film may be denser or lighter. This composition may crystallise or unmix when it is really melted. In tests r²SCAN-D3 lowered the potential's resting cells by 20 to 75 meV/atom, so the potential's structures are approximate.", "check_against_measurements": {"summary": "This method's density was compared with 44 bulk chalcogenide glasses. It was 5% low on average and 12% low at worst, and a change between any two was off by 4.4% (root mean square). Between like glasses of one series it did no better than keeping the volume of an atom constant. The error follows the composition, for a reason that is unchecked. Ge–As–Se glasses with at most 25% Ge and at least 60% Se were 6 to 10% too light and GeS₂ 12%, while selenides with 33 to 40% Ge were within 2%, glasses with Ga within about 3%, and tellurides 0 to 5% too light. The number density is the same quantity over the known mean mass, so it has the same errors. No deposited film was compared, and nor was any gap, formation energy or coordination number.", "properties": {"density": {"bar": "met", "least_change_taken_as_resolved": "13%"}, "number density": {"bar": "met", "least_change_taken_as_resolved": "13%"}}}, "density_g_per_cm3": {"mean": 3.275, "standard_error": 0.007}, "atoms_per_nm3": {"mean": 35.44, "standard_error": 0.069}, "mean_coordination": {"mean": 2.244, "standard_error": 0.003}, "formation_energy_ev_per_atom": {"mean": 0.017, "standard_error": 0.003}, "r2scan_gap_ev": {"mean": 0.804, "standard_error": 0.151}, "r2scan_gap_without_tail_states_ev": {"mean": 1.705, "standard_error": 0.041}, "hse06_gap_ev": {"mean": 1.23, "standard_error": 0.197}, "hse06_gap_without_tail_states_ev": {"mean": 2.261, "standard_error": 0.05}, "each_glass_density_g_per_cm3": [3.267, 3.23, 3.284, 3.299, 3.26, 3.281, 3.236, 3.284, 3.267, 3.305, 3.31, 3.324, 3.266, 3.281, 3.234, 3.265], "neighbours": {"As": {"As": {"number": 0.001, "distance_angstrom": 2.66}, "S": {"number": 2.971, "distance_angstrom": 2.293}, "Te": {"number": 0.031, "distance_angstrom": 2.745}}, "S": {"As": {"number": 1.035, "distance_angstrom": 2.293}, "S": {"number": 0.584, "distance_angstrom": 2.05}, "Te": {"number": 0.369, "distance_angstrom": 2.482}}, "Te": {"As": {"number": 0.045, "distance_angstrom": 2.745}, "S": {"number": 1.572, "distance_angstrom": 2.482}, "Te": {"number": 0.597, "distance_angstrom": 2.846}}}, "small_cells": {"asked": 6, "relaxed": 6, "with_hse06": 6, "whose_relaxation_ended_early": 0, "with_crystalline_order": 0}, "run_times": ["a learned potential's quench at 0.5 K/ps in LAMMPS, 4 melts to a run, 4 runs (399 to 401 atoms): 7,306 to 7,444 s each on 4 vCPUs (AMD EPYC).", "a learned potential's quench of 6 small cells in LAMMPS (81 atoms): 334 s on 4 vCPUs (AMD EPYC).", "r²SCAN-D3 relaxation, 6 runs (81 to 82 atoms): 186 to 415 s each on 16 vCPUs (AMD EPYC).", "r²SCAN-D3 single point, 6 runs (81 to 82 atoms): 7 to 31 s each on 16 vCPUs (AMD EPYC, Intel Xeon).", "HSE06 single point, 6 runs (81 to 82 atoms): 17 to 54 s each on 16 vCPUs (AMD EPYC, Intel Xeon)."]}